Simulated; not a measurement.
{"formula": "Ca3Fe2Si3O12", "space_group": "Ia-3d", "property": "the elastic constants, and the bulk, shear and Young's moduli", "method": {"name": "small strains, starting from the crystal as relaxed in rev-vdW-DF2", "program": "VASP 6.6.1", "run_in": "rev-vdW-DF2", "as_run": ["VASP strained the relaxed crystal, in rev-vdW-DF2."], "in_general": "The cell is strained slightly along each independent direction, its atoms are relaxed, and the elastic constants are read from the stresses, in the ground state's own method and magnetic order. The moduli are Hill's means for a dense polycrystal at 0 K. They say how a perfect crystal gives at first, and nothing of when it yields or breaks. Our DFT code, VASP or ABINIT gives the forces and stresses, and our own scripts fit the constants to them. Outside our DFT code they also relax the atoms, and they correct VASP's stress for its cutoff."}, "notes": ["VASP strained the relaxed crystal, in rev-vdW-DF2."], "values": {"bulk_modulus_in_GPa": 144, "shear_modulus_in_GPa": 80, "Young's_modulus_in_GPa": 201}, "structure": {"cell": {"a": 12.101}, "sites": [["Ca", "24c", 0.125, 0, 0.25], ["Fe", "16a", 0, 0, 0], ["Si", "24d", 0.375, 0, 0.25], ["O", "96h", 0.0391, 0.0501, 0.6557]], "relaxed_in": "rev-vdW-DF2", "starting_structure": "a measured one from the Crystallography Open Database"}, "notes_on_the_results": {"notes": ["Elastic constants in GPa (atoms relaxed under strains of about 1%, averaged over magnetic domains): C₁₁ = 259, C₁₂ = 86.2, C₄₄ = 75.1.", "A polycrystal, by Hill's mean: bulk modulus 144 GPa, shear modulus 79.5 GPa, Young's modulus 201 GPa, Poisson's ratio 0.27."]}, "run_times": {"this_calculation": ["The learned potential PET-OMat, finite-difference Hessian to precondition DFT's relaxation, 5 runs (80 atoms): 24 to 44 s each on 4 vCPUs (AMD EPYC), summing to 2.9 min.", "VASP, rev-vdW-DF2 relaxation in a fixed cell for the elastic constants, 5 runs (80 atoms, 4×4×4 k-mesh, spin-polarised, 3 steps): 92 min to 5.8 h each on 32 vCPUs, summing to 16 h.", "Together these used 518 vCPU-hours."]}}